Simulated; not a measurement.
{"formula": "La4GeSi", "space_group": "Pmmn", "property": "electric field gradients and quadrupole couplings", "method": {"name": "r²SCAN", "program": "dft", "known_error": "In our tests on 74 crystals, none a known magnet or with a U, 83 quadrupole couplings lay typically 10% from the measured ones, but small ones can be far off, and in four salts with nearly degenerate d orbitals Fe's Mössbauer splittings were mostly 1.6 to 3 times too large."}, "notes": ["The gradients are for atoms at rest. Vzz is the tensor's principal value of largest size. A coupling is the size of eQVzz/h, for the isotope's tabulated quadrupole moment Q (Stone, IAEA, INDC(NDS)-0833, 2021). A site's number counts its element's sites in the structure's order.", "The gradients are those of the magnetic state, whose order, uneven filling of the orbitals or slight distortion can give a site a gradient or an asymmetry that the structure's symmetry forbids. Where it makes a site's atoms differ, the largest is given. An NQR line leaves out the hyperfine field of that order, which would split it."], "caution": "Some of these results are doubtful; see the notes after them.", "values": {"sites": {"La1": {"Vzz_1e21_V_per_m2": 6.12, "asymmetry": 0.29, "Vzz_axis": "along a", "isotope": "139La", "quadrupole_coupling_size_MHz": 30.5, "highest_NQR_line_MHz": 6.48}, "La2": {"Vzz_1e21_V_per_m2": -3.33, "asymmetry": 0.19, "Vzz_axis": "along a", "isotope": "139La", "quadrupole_coupling_size_MHz": 16.6, "highest_NQR_line_MHz": 3.54}, "La3": {"Vzz_1e21_V_per_m2": 7.99, "asymmetry": 0.18, "Vzz_axis": "along b (towards a neighbouring La)", "isotope": "139La", "quadrupole_coupling_size_MHz": 39.8, "highest_NQR_line_MHz": 8.5}, "Ge": {"Vzz_1e21_V_per_m2": 3.06, "asymmetry": 0.26, "isotope": "73Ge", "quadrupole_coupling_size_MHz": 14.5, "highest_NQR_line_MHz": 2.41}, "Si": {"Vzz_1e21_V_per_m2": 0.66, "asymmetry": 0.82}}}, "structure": {"origin_choice": 2, "cell": {"a": 5.377, "b": 6.799, "c": 9.332}, "sites": [["La", "2a", 0.25, 0.25, 0.1021], ["La", "2b", 0.25, 0.75, 0.4271], ["La", "4e", 0.25, 0.0224, 0.7732], ["Ge", "2a", 0.25, 0.25, 0.4268], ["Si", "2b", 0.25, 0.75, 0.0896]], "relaxed_in": "r²SCAN", "starting_structure": "a calculated one from the Alexandria database"}, "ground_state": {"method": "r²SCAN", "program": "dft", "energy_above_hull_meV_per_atom": 96, "magnetic_order": "antiferromagnetic"}, "notes_on_the_results": {"notes": ["At Ge and Si, a coarser mesh of k-points may change the gradient by up to a quarter, or by 0.04 × 10²¹ V/m² where it is small.", "Where the asymmetry is near 1, Vzz's sign and axis say little.", "The remaining notes are on the crystal's structure and ground state.", "DFT often gives a metal weak moments that the real one lacks, so this one's may not be real."]}, "run_times": {"this_property": ["r²SCAN single point with electric field gradients, 2 runs (24 atoms, spin-polarised): 2.2 min (140 k-points) and 3.8 min (288 k-points) on 16 vCPUs (Intel Xeon)."]}}